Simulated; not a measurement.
{"formula": "ScAl2", "space_group": "Fd-3m", "property": "relaxed structure and ground state", "method": {"name": "r²SCAN", "program": "dft", "in_general": "The crystal is relaxed with density functional theory in a plane-wave PAW code, using r²SCAN, a meta-GGA functional, with spin. DFT starts from a learned potential's guess (PET-MAD or PET-OMat) where that lies near the starting structure, and from the starting structure too where the guess goes far. A few collinear magnetic orders are tried wherever a moment survives, and the relaxation keeps the starting symmetry unless such an order lowers it. All this is at 0 K, for perfectly ordered crystals, without zero-point energy, spin–orbit coupling, a Hubbard U or long-range dispersion forces."}, "structure": {"origin_choice": 2, "cell": {"a": 7.556}, "sites": [["Sc", "8a", 0.125, 0.125, 0.125], ["Al", "16d", 0.5, 0.5, 0.5]], "relaxed_in": "r²SCAN", "starting_structure": "a calculated one from the Materials Project", "before_relaxation": {"space_group": "Fd-3m", "origin_choice": 2, "cell": {"a": 7.555}, "sites": [["Sc", "8a", 0.125, 0.125, 0.125], ["Al", "16d", 0.5, 0.5, 0.5]]}}, "values": {"volume_Å3_per_atom": 17.98, "density_g_per_cm3": 3.05, "formation_energy_eV_per_atom": -0.531, "cohesive_energy_eV_per_atom": 4.27, "band_gap_eV": 0.0, "magnetic_order": "none"}, "notes_on_the_results": {"notes": ["Relaxed ScAl₂: space group Fd-3m, 6 atoms in the primitive cell, 17.98 Å³ per atom, 3.05 g/cm³", "Neighbours: Sc has 12 Al at 3.13 Å and 4 Sc at 3.27 Å. Al has 6 Al at 2.67 Å and 6 Sc at 3.13 Å [icosahedron].", "Formation energy: −0.531 eV per atom, from hcp Sc (space group P6_3/mmc, ferromagnetic in r²SCAN, unlike the real metal; the moments lower it by about 40 meV per atom) and fcc Al (space group Fm-3m).", "Cohesive energy: 4.27 eV per atom, from free atoms. The elements' own are Sc 4.03, Al 3.59. The calculated values leave out spin–orbit coupling, which lowers the cohesive energy of this crystal by 0.01 eV per atom, to 4.26. That estimate has only the changes in the elements' own cohesive energies.", "Magnetism: no moments. No lower state came from starting with parallel or opposed spins.", "Band gap (r²SCAN): none, so it is a metal. The density of states at the Fermi level, averaged over about 0.1 eV, is 0.57 per eV per atom."]}, "run_times": {"this_calculation": ["r²SCAN single point, 11 runs: from 5 s (6 atoms, 7×7×7 k-mesh, light settings) to 12 s (12 atoms, 256 k-points, spin-polarised, light settings) on 4 vCPUs (AMD EPYC), summing to 80 s.", "r²SCAN single point (12 atoms, 216 k-points, spin-polarised, light settings): 6 s on 16 vCPUs (AMD EPYC).", "r²SCAN relaxation (6 atoms, 7×7×7 k-mesh, 5 steps): 6 s on 4 vCPUs (AMD EPYC).", "r²SCAN single point with band energies (6 atoms, 432 k-points, bands at 72 k-points): 6 s on 4 vCPUs (AMD EPYC).", "Together these used 7.7 vCPU-minutes."]}}